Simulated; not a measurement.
{"formula": "C14H16N2O3", "space_group": "P-1", "property": "electric field gradients and quadrupole couplings", "method": {"name": "r²SCAN+rVV10", "program": "dft", "known_error": "In our tests on 74 crystals, 83 quadrupole couplings of various elements lay typically 10% from the measured ones, and within 25% four times in five, though small ones can be far off."}, "notes": ["The gradients are for atoms at rest. Vzz is the tensor's principal value of largest size. A coupling is the size of eQVzz/h, for the isotope's tabulated quadrupole moment Q (Stone, IAEA, INDC(NDS)-0833, 2021). A site's number counts its element's sites in the structure's order.", "Our tests had no ²H, and no ¹⁴N in a molecule. Where water or a CH₃, NH₃ or NH₄ group turns, a measured coupling is an average, and can be far smaller.", "The remaining notes are on the crystal's structure and ground state.", "In a crystal of molecules, the gap in r²SCAN+rVV10 was typically 35 to 45% narrower than by G₀W₀ in our tests."], "caution": "Some of these results are doubtful; see the notes after them.", "values": {"sites": {"C1": {"Vzz_1e21_V_per_m2": 0.66, "asymmetry": 0.72}, "C2": {"Vzz_1e21_V_per_m2": 2.32, "asymmetry": 0.53}, "C3": {"Vzz_1e21_V_per_m2": 4.54, "asymmetry": 0.13}, "C4": {"Vzz_1e21_V_per_m2": -2.9, "asymmetry": 0.46}, "C5": {"Vzz_1e21_V_per_m2": 1.61, "asymmetry": 0.37}, "C6": {"Vzz_1e21_V_per_m2": 4.62, "asymmetry": 0.03}, "C7": {"Vzz_1e21_V_per_m2": 2.04, "asymmetry": 0.08}, "C8": {"Vzz_1e21_V_per_m2": -3.19, "asymmetry": 0.21}, "C9": {"Vzz_1e21_V_per_m2": -1.44, "asymmetry": 0.97}, "C10": {"Vzz_1e21_V_per_m2": 1.88, "asymmetry": 0.32}, "C11": {"Vzz_1e21_V_per_m2": 3.28, "asymmetry": 0.93}, "C12": {"Vzz_1e21_V_per_m2": 2.89, "asymmetry": 0.08}, "C13": {"Vzz_1e21_V_per_m2": -2.81, "asymmetry": 0.09}, "C14": {"Vzz_1e21_V_per_m2": 1.0, "asymmetry": 0.16}, "H1": {"Vzz_1e21_V_per_m2": 2.84, "asymmetry": 0.03, "isotope": "2H", "quadrupole_coupling_size_MHz": 0.196, "highest_NQR_line_MHz": 0.149}, "H2": {"Vzz_1e21_V_per_m2": 2.81, "asymmetry": 0.03, "isotope": "2H", "quadrupole_coupling_size_MHz": 0.194, "highest_NQR_line_MHz": 0.147}, "H3": {"Vzz_1e21_V_per_m2": 2.74, "asymmetry": 0.03, "isotope": "2H", "quadrupole_coupling_size_MHz": 0.189, "highest_NQR_line_MHz": 0.143}, "H4": {"Vzz_1e21_V_per_m2": 2.67, "asymmetry": 0.09, "isotope": "2H", "quadrupole_coupling_size_MHz": 0.185, "highest_NQR_line_MHz": 0.143}, "H5": {"Vzz_1e21_V_per_m2": 2.65, "asymmetry": 0.09, "isotope": "2H", "quadrupole_coupling_size_MHz": 0.183, "highest_NQR_line_MHz": 0.141}, "H6": {"Vzz_1e21_V_per_m2": 2.72, "asymmetry": 0.11, "isotope": "2H", "quadrupole_coupling_size_MHz": 0.188, "highest_NQR_line_MHz": 0.146}, "H7": {"Vzz_1e21_V_per_m2": 2.85, "asymmetry": 0.1, "isotope": "2H", "quadrupole_coupling_size_MHz": 0.197, "highest_NQR_line_MHz": 0.153}, "H8": {"Vzz_1e21_V_per_m2": 2.95, "asymmetry": 0.07, "isotope": "2H", "quadrupole_coupling_size_MHz": 0.204, "highest_NQR_line_MHz": 0.157}, "H9": {"Vzz_1e21_V_per_m2": 2.85, "asymmetry": 0.07, "isotope": "2H", "quadrupole_coupling_size_MHz": 0.197, "highest_NQR_line_MHz": 0.151}, "H10": {"Vzz_1e21_V_per_m2": 2.86, "asymmetry": 0.09, "isotope": "2H", "quadrupole_coupling_size_MHz": 0.198, "highest_NQR_line_MHz": 0.153}, "H11": {"Vzz_1e21_V_per_m2": 2.64, "asymmetry": 0.08, "isotope": "2H", "quadrupole_coupling_size_MHz": 0.183, "highest_NQR_line_MHz": 0.141}, "H12": {"Vzz_1e21_V_per_m2": 2.95, "asymmetry": 0.08, "isotope": "2H", "quadrupole_coupling_size_MHz": 0.204, "highest_NQR_line_MHz": 0.157}, "H13": {"Vzz_1e21_V_per_m2": 2.72, "asymmetry": 0.09, "isotope": "2H", "quadrupole_coupling_size_MHz": 0.188, "highest_NQR_line_MHz": 0.145}, "H14": {"Vzz_1e21_V_per_m2": 2.84, "asymmetry": 0.04, "isotope": "2H", "quadrupole_coupling_size_MHz": 0.196, "highest_NQR_line_MHz": 0.149}, "H15": {"Vzz_1e21_V_per_m2": 2.83, "asymmetry": 0.04, "isotope": "2H", "quadrupole_coupling_size_MHz": 0.195, "highest_NQR_line_MHz": 0.148}, "H16": {"Vzz_1e21_V_per_m2": 2.85, "asymmetry": 0.04, "isotope": "2H", "quadrupole_coupling_size_MHz": 0.197, "highest_NQR_line_MHz": 0.15}, "O1": {"Vzz_1e21_V_per_m2": 17.5, "asymmetry": 0.69, "isotope": "17O", "quadrupole_coupling_size_MHz": 10.9, "highest_NQR_line_MHz": 3.02}, "O2": {"Vzz_1e21_V_per_m2": 17.0, "asymmetry": 0.62, "isotope": "17O", "quadrupole_coupling_size_MHz": 10.5, "highest_NQR_line_MHz": 2.97}, "O3": {"Vzz_1e21_V_per_m2": -16.2, "asymmetry": 0.07, "isotope": "17O", "quadrupole_coupling_size_MHz": 10.0, "highest_NQR_line_MHz": 3.0}, "N1": {"Vzz_1e21_V_per_m2": 8.83, "asymmetry": 0.98, "isotope": "14N", "quadrupole_coupling_size_MHz": 4.37, "highest_NQR_line_MHz": 4.34}, "N2": {"Vzz_1e21_V_per_m2": -6.84, "asymmetry": 0.45, "Vzz_axis": "at 90° to its shortest bond (to N)", "isotope": "14N", "quadrupole_coupling_size_MHz": 3.38, "highest_NQR_line_MHz": 2.91}}}, "structure": {"cell": {"a": 7.411, "b": 8.313, "c": 11.411, "alpha": 69.87, "beta": 84.88, "gamma": 66.7}, "sites": [["C", "2i", 0.0001, 0.1291, 0.1325], ["C", "2i", 0.1263, 0.6841, 0.9524], ["C", "2i", 0.2046, 0.2561, 0.7133], ["C", "2i", 0.2344, 0.5009, 0.5406], ["C", "2i", 0.2411, 0.5247, 0.9197], ["C", "2i", 0.2504, 0.932, 0.5418], ["C", "2i", 0.2516, 0.4078, 0.4579], ["C", "2i", 0.2518, 0.6751, 0.4974], ["C", "2i", 0.285, 0.4846, 0.3316], ["C", "2i", 0.2916, 0.7477, 0.3733], ["C", "2i", 0.3049, 0.373, 0.2516], ["C", "2i", 0.3075, 0.6535, 0.2907], ["C", "2i", 0.3267, 0.3859, 0.0296], ["C", "2i", 0.4645, 0.1906, 0.0511], ["H", "2i", 0.088, 0.9398, 0.8048], ["H", "2i", 0.0858, 0.0394, 0.0796], ["H", "2i", 0.0987, 0.141, 0.1918], ["H", "2i", 0.0865, 0.2463, 0.6687], ["H", "2i", 0.1415, 0.0349, 0.4664], ["H", "2i", 0.1766, 0.2326, 0.8118], ["H", "2i", 0.2279, 0.9759, 0.6231], ["H", "2i", 0.2365, 0.2757, 0.4884], ["H", "2i", 0.2567, 0.5145, 0.8271], ["H", "2i", 0.3111, 0.8781, 0.3409], ["H", "2i", 0.3472, 0.1542, 0.7011], ["H", "2i", 0.3367, 0.712, 0.1944], ["H", "2i", 0.3979, 0.9157, 0.5102], ["H", "2i", 0.3988, 0.0923, 0.1033], ["H", "2i", 0.4018, 0.8446, 0.8958], ["H", "2i", 0.5045, 0.1726, 0.9608], ["O", "2i", 0.202, 0.4392, 0.6634], ["O", "2i", 0.2293, 0.7581, 0.5834], ["O", "2i", 0.3554, 0.2039, 0.2929], ["N", "2i", 0.1413, 0.6496, 0.0738], ["N", "2i", 0.2651, 0.4654, 0.122]], "relaxed_in": "r²SCAN+rVV10", "starting_structure": "a measured one from the Crystallography Open Database"}, "ground_state": {"method": "r²SCAN+rVV10", "program": "dft", "energy_above_hull_meV_per_atom": 222, "magnetic_order": "none"}, "notes_on_the_results": {"notes": ["By Löwdin's projections, N1's p orbital along the axis of Vzz holds 0.97 electrons, and the two across it 1.41 each on average; N2's p orbital along the axis of Vzz holds 1.49 electrons, and the two across it 1.14 each on average. These counts move charge from anions to cations, so they compare only between sites with like neighbours, and to about 0.03 electron. In our tests such counts followed large changes of a gradient, but not always those of about 10%.", "Where the asymmetry is near 1, Vzz's sign and axis say little.", "The remaining notes are on the crystal's structure and ground state.", "Its volume ends 5% smaller than in the measured structure from which it began. The calculation leaves out thermal and zero-point expansion."]}, "run_times": {"this_property": ["r²SCAN+rVV10 single point with electric field gradients (70 atoms, 75 k-points): 26 s on 16 vCPUs (Intel Xeon).", "r²SCAN+rVV10 single point (70 atoms, 75 k-points): 50 s on 16 vCPUs (Intel Xeon).", "Together these used 20 vCPU-minutes."]}}